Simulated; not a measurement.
{"formula": "SrCrNiAs2", "space_group": "I-4m2", "property": "orbital make-up of the electronic states", "method": {"name": "r²SCAN, with Löwdin's projections of the states", "program": "our DFT code", "known_error": "In our tests on 61 crystals, our DFT code and VASP agreed within 0.05 eV on a centre and 1 point on a share nine times in ten, but another choice of orbitals often changes a share by 10 to 60% of itself, and typically moves a centre by 0.1 eV, or by 0.3 for an early metal's d and 0.7 for a metal's p."}, "notes": ["Our DFT code projects the states on free atoms' orbitals, made orthogonal by Löwdin's method, and our own script averages over energy, so counts and shares are approximate.", "A shell's centre is the mean energy of the middle 80% of its filled states, over all its element's atoms, and its marks are the means around their 10% and 90% points. Its count includes its share of the bonds, so a formally empty shell has one too.", "Energies are from the Fermi level, and states are counted down to −12 eV, or −17 for Cr 3d, As 4s and As 4p. A shell may have gaps between its marks, so its centre is a mean and needn't be a level. Weight in a distant band can pull a mark far out, and the centre too.", "Densities of states are of both spins, and are converged to about 5%, except beside narrow peaks and in dips. Those at the Fermi level are averaged over about 0.1 eV, so beside a steep edge they take in its tail.", "The rest of the states lies in shells that aren't named, such as most elements' outer s, or in no orbital, as between the atoms. Most metals' empty p shells aren't projected on, so their neighbours' counts and shares take in part of that weight.", "The empty d shell of Sr is projected on for the shares, and not for the counts.", "The d shell of Sr is wide enough to take in part of the neighbours' states, so its weight at the Fermi level can be too high.", "The remaining notes are on the crystal's structure and ground state.", "r²SCAN can give a metal moments that are too large, or that the real one lacks, and can choose the wrong order."], "values": {"filled_shells": {"Cr 3d": {"electrons_per_atom": 5.1, "centre_eV": -2.41, "lower_mark_eV": -4.9, "upper_mark_eV": -0.9}, "Ni 3d": {"electrons_per_atom": 8.9, "centre_eV": -2.24, "lower_mark_eV": -3.9, "upper_mark_eV": -1.0}, "As 4s": {"electrons_per_atom": 1.7, "centre_eV": -11.55, "lower_mark_eV": -12.2, "upper_mark_eV": -7.8}, "As 4p": {"electrons_per_atom": 4.2, "centre_eV": -3.6, "lower_mark_eV": -5.3, "upper_mark_eV": -1.2}}, "states_at_the_fermi_level_per_eV_per_atom": 0.24, "mean_states_per_eV_per_atom_in_ranges_from_the_fermi_level": {"−1.5 to 0 eV": 0.69, "−0.3 to 0 eV": 0.29, "0 to 0.3 eV": 0.32, "0 to 1.5 eV": 0.59}, "shares_at_the_fermi_level_percent": {"As 4p": 29, "Cr 3d": 24, "Ni 3d": 22, "Sr 4d": 14, "As 4s": 3, "the rest": 8}, "states_at_the_fermi_level_per_eV_per_atom_of_its_element": {"Sr 4d": 0.17, "Cr 3d": 0.29, "Ni 3d": 0.26, "As 4s": 0.02, "As 4p": 0.18}}, "structure": {"cell": {"a": 3.943, "c": 12.622}, "sites": [["Sr", "2a", 0, 0, 0], ["Cr", "2c", 0, 0.5, 0.25], ["Ni", "2d", 0, 0.5, 0.75], ["As", "4e", 0, 0, 0.3609]], "relaxed_in": "r²SCAN", "starting_structure": "a calculated one from the Alexandria database"}, "ground_state": {"method": "r²SCAN", "program": "our DFT code", "energy_above_hull_meV_per_atom": 0, "magnetic_order": "ferrimagnetic"}, "notes_on_the_results": {"notes": ["Within 1.5 eV of the Fermi level the density of states, per eV and atom and averaged over about 0.1 eV, is highest (1.45) at the lower end of that range. Within 1.5 eV of the Fermi level it is lowest (0.24) at +0.05 eV."]}, "run_times": {"this_property": ["Our DFT code, r²SCAN single point with density of states, 2 runs (5 atoms, 10×10×10 k-mesh, 18×18×18 k-mesh for the density of states, spin-polarised): 52 to 58 s each on 16 vCPUs (AMD EPYC).", "Of these, the runs added for the analysis of the shells (methods run: r²SCAN) used 15 vCPU-minutes.", "Of these, the runs added for the analysis of the Fermi level (methods run: r²SCAN) used 14 vCPU-minutes.", "A calculation may also rest on runs that weren't added for it."]}}